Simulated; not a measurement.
{"material": "β-Al₀.₂₅In₀.₅Ga₁.₂₅O₃/β-In₀.₅Ga₁.₅O₃ on β-Al₀.₂₅In₀.₅Ga₁.₂₅O₃(010)", "family": "junctions of β-Ga₂O₃'s alloys", "design": {"substrate": "beta-Al0.25In0.5Ga1.25O3", "face": "010", "first": "beta-Al0.25In0.5Ga1.25O3", "second": "beta-In0.5Ga1.5O3"}, "junction": "β-Al₀.₂₅In₀.₅Ga₁.₂₅O₃/β-In₀.₅Ga₁.₅O₃ on β-Al₀.₂₅In₀.₅Ga₁.₂₅O₃(010)", "structure": "β-gallia", "substrate": "β-Al₀.₂₅In₀.₅Ga₁.₂₅O₃", "face": "(010)", "method": {"program": "dft", "version": "0.2.0 for most permittivities and relaxations of superlattices", "settings": "PAW at 520 eV. Each layer is relaxed in r²SCAN as a strained bulk crystal. Its band edges are those of a dielectric-dependent hybrid, which is PBE0 with its share of exact exchange set once to the inverse of the layer's electronic permittivity in r²SCAN. r²SCAN adds the shifts from a finer k-mesh and from spin–orbit coupling. The potentials at the atoms of an r²SCAN superlattice line up the two layers, whose middles are held while the interfaces relax, and the barriers are the mean of its two interfaces'."}, "check_against_measurements": {"summary": "The barrier for electrons was compared with 10 measured junctions of β-(Al,Ga)₂O₃ on β-Ga₂O₃ (Bhuiyan et al., 2020, 2021 and 2023; Wakabayashi et al., 2018), each a valence offset from photoemission plus measured gaps, with up to 52% Al, which was rounded to eighths. Its mean error was 0.07 eV in a value and 0.12 eV in a change between two junctions, but nine of the ten come from one laboratory and are uncertain by 0.15 to 0.2 eV, and four are on (100), which isn't offered here since its calculated value depends by up to 0.2 eV on where the alloy's cell is cut. The barrier for holes, on which the type of alignment rests, failed its check, and the face's effect, alloys with In or more Al, other substrates and the gaps are unchecked.", "properties": {"barrier for electrons": {"bar": "met", "least_change_taken_as_resolved": "0.2 eV"}}, "failed": {"barrier for holes": "an error in a change of 0.133 eV, against a bar of 0.06 and 0.125 for predicting no change"}}, "warnings": "An alloy is one small ordered cell, the interfaces are undoped, and the atoms don't vibrate. Whether a layer could be grown, or would relax its strain, separate or take another structure, is untested.", "definitions": "The barrier for electrons is the second layer's conduction edge less the first's, and that for holes is the first's valence edge less the second's. Of the four methods, the last is the result, and the only one that the check against measurements speaks of. The substrate only sets the lattice in the plane. Strain is positive under tension, against a lattice that in an alloy is interpolated linearly between calculated ones.", "barriers_from_the_first_layer_into_the_second_eV": {"r²SCAN": {"electrons": -0.181, "holes": 0.114}, "HSE06": {"electrons": -0.163, "holes": 0.118}, "dielectric-dependent hybrid": {"electrons": -0.193, "holes": 0.065}, "that hybrid with spin–orbit coupling": {"electrons": -0.193, "holes": 0.065}}, "calculated_alignment": "between straddling and staggered, as one barrier is under 0.1 eV", "layers": [{"material": "β-Al₀.₂₅In₀.₅Ga₁.₂₅O₃", "is_an_ordered_model_of_an_alloy": true, "strains_along_the_cell_vectors_in_the_plane_percent": [0.0, 0.0], "principal_strains_in_the_plane_percent": [0.0, 0.0], "strain_along_the_growth_percent": 0.04, "mean_bonds_A": {"In–O": 2.146, "Al–O": 1.976, "Ga–O": 2.026, "Ga–O in tetrahedra": 1.85}, "electronic_permittivity_r2scan": 3.74, "share_of_exact_exchange": 0.268, "orbitals_of_the_edges_r2scan": {"valence": {"O 2p": 0.985, "Ga 3d": 0.01}, "conduction": {"O 2s": 0.289, "O 2p": 0.053, "In 5s": 0.212, "In 5p": 0.006, "Al 3s": 0.041, "Ga 4s": 0.389, "Ga 4p": 0.01}}, "gap_eV": {"r²SCAN": 2.561, "HSE06": 3.65, "dielectric-dependent hybrid": 4.542, "that hybrid with spin–orbit coupling": 4.544}, "structure_before_relaxing_A": {"symbols": ["O", "O", "O", "O", "O", "O", "O", "O", "O", "O", "O", "O", "In", "In", "Al", "Ga", "Ga", "Ga", "Ga", "Ga"], "cell": [[5.89, 0.0, 0.0], [-2.797629, 12.246515, 0.0], [0.0, 0.0, 3.117]], "positions": [[0.186291, 2.020675, 0.0], [2.83208, 2.118647, 0.0], [0.126106, 6.074271, 0.0], [2.966265, 6.172243, 0.0], [0.260291, 10.127868, 0.0], [2.90608, 10.22584, 0.0], [4.365079, 0.048986, 1.5585], [1.659105, 4.00461, 1.5585], [4.304894, 4.102582, 1.5585], [-1.212523, 8.143932, 1.5585], [1.433266, 8.241904, 1.5585], [-1.272708, 12.197528, 1.5585], [3.089346, 4.163815, 0.0], [0.003025, 8.0827, 0.0], [1.401839, 1.959442, 1.5585], [1.690532, 10.287072, 1.5585], [4.430763, 1.102186, 0.0], [-1.338392, 11.144328, 0.0], [0.060422, 5.021071, 1.5585], [3.031949, 7.225444, 1.5585]]}, "structure_after_relaxing_A": {"symbols": ["O", "O", "O", "O", "O", "O", "O", "O", "O", "O", "O", "O", "In", "In", "Al", "Ga", "Ga", "Ga", "Ga", "Ga"], "cell": [[5.89, 0.0, 0.0], [-2.797629, 12.246515, 0.0], [0.0, 0.0, 3.118281]], "positions": [[0.222554, 1.865624, 0.0], [2.74783, 1.955295, 0.0], [0.143786, 5.927809, 0.0], [2.940529, 6.276288, 0.0], [0.312758, 10.292997, 0.0], [2.94076, 10.384561, 0.0], [4.38672, 0.103459, 1.559141], [1.512408, 3.790948, 1.559141], [4.3818, 4.0089, 1.559141], [-1.303965, 8.187163, 1.559141], [1.555151, 8.38799, 1.559141], [-1.289219, 12.237508, 1.559141], [3.003253, 4.121975, 0.0], [0.067215, 8.108132, 0.0], [1.352322, 1.832465, 1.559141], [1.752285, 10.439205, 1.559141], [4.425191, 1.093749, 0.0], [-1.305986, 11.246232, 0.0], [0.044486, 4.929905, 1.559141], [3.033834, 7.274939, 1.559141]]}}, {"material": "β-In₀.₅Ga₁.₅O₃", "is_an_ordered_model_of_an_alloy": true, "strains_along_the_cell_vectors_in_the_plane_percent": [-0.41, -0.44], "principal_strains_in_the_plane_percent": [-0.46, -0.4], "strain_along_the_growth_percent": 0.44, "mean_bonds_A": {"In–O": 2.146, "Ga–O": 2.026, "Ga–O in tetrahedra": 1.849}, "electronic_permittivity_r2scan": 3.84, "share_of_exact_exchange": 0.26, "orbitals_of_the_edges_r2scan": {"valence": {"O 2p": 0.986, "Ga 3d": 0.011}, "conduction": {"O 2s": 0.297, "O 2p": 0.025, "In 5s": 0.192, "Ga 4s": 0.473, "Ga 4p": 0.01}}, "gap_eV": {"r²SCAN": 2.494, "HSE06": 3.605, "dielectric-dependent hybrid": 4.415, "that hybrid with spin–orbit coupling": 4.416}, "structure_before_relaxing_A": {"symbols": ["O", "O", "O", "O", "O", "O", "O", "O", "O", "O", "O", "O", "In", "In", "Ga", "Ga", "Ga", "Ga", "Ga", "Ga"], "cell": [[5.89, 0.0, 0.0], [-2.797629, 12.246515, 0.0], [0.0, 0.0, 3.141125]], "positions": [[0.186291, 2.020675, 0.0], [2.83208, 2.118647, 0.0], [0.126106, 6.074271, 0.0], [2.966265, 6.172243, 0.0], [0.260291, 10.127868, 0.0], [2.90608, 10.22584, 0.0], [4.365079, 0.048986, 1.570563], [1.659105, 4.00461, 1.570563], [4.304894, 4.102582, 1.570563], [-1.212523, 8.143932, 1.570563], [1.433266, 8.241904, 1.570563], [-1.272708, 12.197528, 1.570563], [3.089346, 4.163815, 0.0], [0.003025, 8.0827, 0.0], [1.401839, 1.959442, 1.570563], [1.690532, 10.287072, 1.570563], [4.430763, 1.102186, 0.0], [-1.338392, 11.144328, 0.0], [0.060422, 5.021071, 1.570563], [3.031949, 7.225444, 1.570563]]}, "structure_after_relaxing_A": {"symbols": ["O", "O", "O", "O", "O", "O", "O", "O", "O", "O", "O", "O", "In", "In", "Ga", "Ga", "Ga", "Ga", "Ga", "Ga"], "cell": [[5.89, 0.0, 0.0], [-2.797629, 12.246515, 0.0], [0.0, 0.0, 3.146701]], "positions": [[0.166758, 1.887209, -0.0], [2.775662, 1.96871, -0.0], [0.141034, 5.945367, 0.0], [2.951338, 6.301147, -0.0], [0.316709, 10.277805, 0.0], [2.925613, 10.359306, 0.0], [4.3852, 0.079019, 1.573351], [1.543088, 3.864886, 1.573351], [4.390785, 4.045881, 1.573351], [-1.298414, 8.200633, 1.573351], [1.549283, 8.381629, 1.573351], [-1.292828, 12.167495, 1.573351], [3.027278, 4.14167, 0.0], [0.065094, 8.104844, -0.0], [1.343463, 1.834389, 1.573351], [1.748908, 10.412126, 1.573351], [4.40672, 1.050062, -0.0], [-1.314348, 11.196452, 0.0], [0.052417, 4.964476, 1.573351], [3.039954, 7.282038, 1.573351]]}}], "superlattice": {"thicknesses_A": {"β-Al₀.₂₅In₀.₅Ga₁.₂₅O₃": 10.9, "β-In₀.₅Ga₁.₅O₃": 11.0}, "atoms_held": [2, 5, 9, 12, 16, 19, 22, 25, 29, 32, 36, 39, 44, 47, 50, 53, 58, 61, 64, 67, 71, 74, 78, 81, 85, 88, 93, 96, 100, 103, 107, 110, 113, 116, 121, 124, 127, 130, 135, 138], "structure_before_relaxing_A": {"symbols": ["O", "O", "O", "O", "O", "O", "O", "O", "O", "O", "O", "O", "O", "O", "O", "O", "O", "O", "O", "O", "O", "O", "O", "O", "O", "O", "O", "O", "O", "O", "O", "O", "O", "O", "O", "O", "O", "O", "O", "O", "O", "O", "In", "In", "In", "In", "In", "In", "In", "Al", "Al", "Al", "Ga", "Ga", "Ga", "Ga", "Ga", "Ga", "Ga", "Ga", "Ga", "Ga", "Ga", "Ga", "Ga", "Ga", "Ga", "Ga", "Ga", "Ga", "O", "O", "O", "O", "O", "O", "O", "O", "O", "O", "O", "O", "O", "O", "O", "O", "O", "O", "O", "O", "O", "O", "O", "O", "O", "O", "O", "O", "O", "O", "O", "O", "O", "O", "O", "O", "O", "O", "O", "O", "O", "O", "In", "In", "In", "In", "In", "In", "In", "Ga", "Ga", "Ga", "Ga", "Ga", "Ga", "Ga", "Ga", "Ga", "Ga", "Ga", "Ga", "Ga", "Ga", "Ga", "Ga", "Ga", "Ga", "Ga", "Ga", "Ga"], "cell": [[5.89, 0.0, 0.0], [-2.797629, 12.246515, 0.0], [0.0, 0.0, 21.927437]], "positions": [[0.222554, 1.865624, -0.0], [0.222554, 1.865624, 3.118281], [0.222554, 1.865624, 6.236562], [0.222554, 1.865624, 9.354843], [2.74783, 1.955295, 3.118281], [2.74783, 1.955295, 6.236562], [2.74783, 1.955295, 9.354843], [0.143786, 5.927809, -0.0], [0.143786, 5.927809, 3.118281], [0.143786, 5.927809, 6.236562], [0.143786, 5.927809, 9.354843], [2.940529, 6.276288, 3.118281], [2.940529, 6.276288, 6.236562], [2.940529, 6.276288, 9.354843], [0.312758, 10.292997, -0.0], [0.312758, 10.292997, 3.118281], [0.312758, 10.292997, 6.236562], [0.312758, 10.292997, 9.354843], [2.94076, 10.384561, 3.118281], [2.94076, 10.384561, 6.236562], [2.94076, 10.384561, 9.354843], [4.38672, 0.103459, 1.559141], [4.38672, 0.103459, 4.677422], [4.38672, 0.103459, 7.795703], [1.512408, 3.790948, 1.559141], [1.512408, 3.790948, 4.677422], [1.512408, 3.790948, 7.795703], [1.512408, 3.790948, 10.913984], [4.3818, 4.0089, 1.559141], [4.3818, 4.0089, 4.677422], [4.3818, 4.0089, 7.795703], [-1.303965, 8.187163, 1.559141], [-1.303965, 8.187163, 4.677422], [-1.303965, 8.187163, 7.795703], [-1.303965, 8.187163, 10.913984], [1.555151, 8.38799, 1.559141], [1.555151, 8.38799, 4.677422], [1.555151, 8.38799, 7.795703], [-1.289219, 12.237508, 1.559141], [-1.289219, 12.237508, 4.677422], [-1.289219, 12.237508, 7.795703], [-1.289219, 12.237508, 10.913984], [3.003253, 4.121975, -0.0], [3.003253, 4.121975, 3.118281], [3.003253, 4.121975, 6.236562], [3.003253, 4.121975, 9.354843], [0.067215, 8.108132, 3.118281], [0.067215, 8.108132, 6.236562], [0.067215, 8.108132, 9.354843], [1.352322, 1.832465, 1.559141], [1.352322, 1.832465, 4.677422], [1.352322, 1.832465, 7.795703], [1.752285, 10.439205, 1.559141], [1.752285, 10.439205, 4.677422], [1.752285, 10.439205, 7.795703], [1.752285, 10.439205, 10.913984], [4.425191, 1.093749, -0.0], [4.425191, 1.093749, 3.118281], [4.425191, 1.093749, 6.236562], [4.425191, 1.093749, 9.354843], [-1.305986, 11.246232, 3.118281], [-1.305986, 11.246232, 6.236562], [-1.305986, 11.246232, 9.354843], [0.044486, 4.929905, 1.559141], [0.044486, 4.929905, 4.677422], [0.044486, 4.929905, 7.795703], [3.033834, 7.274939, 1.559141], [3.033834, 7.274939, 4.677422], [3.033834, 7.274939, 7.795703], [3.033834, 7.274939, 10.913984], [0.166758, 1.887209, 12.487334], [0.166758, 1.887209, 15.634035], [0.166758, 1.887209, 18.780736], [2.775662, 1.96871, 12.487334], [2.775662, 1.96871, 15.634035], [2.775662, 1.96871, 18.780736], [2.775662, 1.96871, -0.0], [0.141034, 5.945367, 12.487334], [0.141034, 5.945367, 15.634035], [0.141034, 5.945367, 18.780736], [2.951338, 6.301147, 12.487334], [2.951338, 6.301147, 15.634035], [2.951338, 6.301147, 18.780736], [2.951338, 6.301147, -0.0], [0.316709, 10.277805, 12.487334], [0.316709, 10.277805, 15.634035], [0.316709, 10.277805, 18.780736], [2.925613, 10.359306, 12.487334], [2.925613, 10.359306, 15.634035], [2.925613, 10.359306, 18.780736], [2.925613, 10.359306, -0.0], [4.3852, 0.079019, 10.913984], [4.3852, 0.079019, 14.060685], [4.3852, 0.079019, 17.207386], [4.3852, 0.079019, 20.354087], [1.543088, 3.864886, 14.060685], [1.543088, 3.864886, 17.207386], [1.543088, 3.864886, 20.354087], [4.390785, 4.045881, 10.913984], [4.390785, 4.045881, 14.060685], [4.390785, 4.045881, 17.207386], [4.390785, 4.045881, 20.354087], [-1.298414, 8.200633, 14.060685], [-1.298414, 8.200633, 17.207386], [-1.298414, 8.200633, 20.354087], [1.549283, 8.381629, 10.913984], [1.549283, 8.381629, 14.060685], [1.549283, 8.381629, 17.207386], [1.549283, 8.381629, 20.354087], [-1.292828, 12.167495, 14.060685], [-1.292828, 12.167495, 17.207386], [-1.292828, 12.167495, 20.354087], [3.027278, 4.14167, 12.487334], [3.027278, 4.14167, 15.634035], [3.027278, 4.14167, 18.780736], [0.065094, 8.104844, 12.487334], [0.065094, 8.104844, 15.634035], [0.065094, 8.104844, 18.780736], [0.065094, 8.104844, -0.0], [1.343463, 1.834389, 10.913984], [1.343463, 1.834389, 14.060685], [1.343463, 1.834389, 17.207386], [1.343463, 1.834389, 20.354087], [1.748908, 10.412126, 14.060685], [1.748908, 10.412126, 17.207386], [1.748908, 10.412126, 20.354087], [4.40672, 1.050062, 12.487334], [4.40672, 1.050062, 15.634035], [4.40672, 1.050062, 18.780736], [-1.314348, 11.196452, 12.487334], [-1.314348, 11.196452, 15.634035], [-1.314348, 11.196452, 18.780736], [-1.314348, 11.196452, -0.0], [0.052417, 4.964476, 10.913984], [0.052417, 4.964476, 14.060685], [0.052417, 4.964476, 17.207386], [0.052417, 4.964476, 20.354087], [3.039954, 7.282038, 14.060685], [3.039954, 7.282038, 17.207386], [3.039954, 7.282038, 20.354087]]}, "structure_after_relaxing_A": {"symbols": ["O", "O", "O", "O", "O", "O", "O", "O", "O", "O", "O", "O", "O", "O", "O", "O", "O", "O", "O", "O", "O", "O", "O", "O", "O", "O", "O", "O", "O", "O", "O", "O", "O", "O", "O", "O", "O", "O", "O", "O", "O", "O", "In", "In", "In", "In", "In", "In", "In", "Al", "Al", "Al", "Ga", "Ga", "Ga", "Ga", "Ga", "Ga", "Ga", "Ga", "Ga", "Ga", "Ga", "Ga", "Ga", "Ga", "Ga", "Ga", "Ga", "Ga", "O", "O", "O", "O", "O", "O", "O", "O", "O", "O", "O", "O", "O", "O", "O", "O", "O", "O", "O", "O", "O", "O", "O", "O", "O", "O", "O", "O", "O", "O", "O", "O", "O", "O", "O", "O", "O", "O", "O", "O", "O", "O", "In", "In", "In", "In", "In", "In", "In", "Ga", "Ga", "Ga", "Ga", "Ga", "Ga", "Ga", "Ga", "Ga", "Ga", "Ga", "Ga", "Ga", "Ga", "Ga", "Ga", "Ga", "Ga", "Ga", "Ga", "Ga"], "cell": [[5.89, 0.0, 0.0], [-2.797629, 12.246515, 0.0], [0.0, 0.0, 21.927437]], "positions": [[0.197313, 1.875201, 0.054267], [0.224885, 1.86245, 3.12282], [0.222554, 1.865624, 6.236562], [0.191487, 1.877309, 9.295894], [2.749192, 1.955389, 3.118], [2.74783, 1.955295, 6.236562], [2.756669, 1.963067, 9.302464], [0.144362, 5.936692, -0.005965], [0.147023, 5.928773, 3.1181], [0.143786, 5.927809, 6.236562], [0.140309, 5.936753, 9.356648], [2.943832, 6.282949, 3.113191], [2.940529, 6.276288, 6.236562], [2.94643, 6.287412, 9.364507], [0.315249, 10.285854, -0.004659], [0.312114, 10.288069, 3.120095], [0.312758, 10.292997, 6.236562], [0.312859, 10.286408, 9.355623], [2.94161, 10.379585, 3.119724], [2.94076, 10.384561, 6.236562], [2.932227, 10.374515, 9.354888], [4.38365, 0.087448, 1.565991], [4.38672, 0.103459, 4.677422], [4.38017, 0.089472, 7.786452], [1.518059, 3.799581, 1.557727], [1.512408, 3.790948, 4.677422], [1.515985, 3.79962, 7.795067], [1.53409, 3.855432, 10.924822], [4.381312, 4.028852, 1.558138], [4.3818, 4.0089, 4.677422], [4.380995, 4.023854, 7.794447], [-1.301336, 8.193433, 1.551279], [-1.303965, 8.187163, 4.677422], [-1.303659, 8.190887, 7.798041], [-1.302199, 8.195849, 10.928849], [1.553724, 8.38516, 1.554421], [1.555151, 8.38799, 4.677422], [1.553814, 8.384791, 7.797062], [-1.289551, 12.22884, 1.555911], [-1.289219, 12.237508, 4.677422], [-1.291432, 12.232258, 7.797864], [-1.29316, 12.180248, 10.926419], [3.015629, 4.132319, -0.009534], [3.004033, 4.129007, 3.116968], [3.003253, 4.121975, 6.236562], [3.012487, 4.132074, 9.358715], [0.065816, 8.105512, 3.115531], [0.067215, 8.108132, 6.236562], [0.063975, 8.107688, 9.36164], [1.366225, 1.831974, 1.577874], [1.352322, 1.832465, 4.677422], [1.361762, 1.83394, 7.777677], [1.751833, 10.426418, 1.560957], [1.752285, 10.439205, 4.677422], [1.749814, 10.429352, 7.791119], [1.747988, 10.429212, 10.918083], [4.416648, 1.073794, 0.007194], [4.427147, 1.089883, 3.117385], [4.425191, 1.093749, 6.236562], [4.411856, 1.076522, 9.3425], [-1.305746, 11.242341, 3.11932], [-1.305986, 11.246232, 6.236562], [-1.311454, 11.224435, 9.346023], [0.050524, 4.935323, 1.554111], [0.044486, 4.929905, 4.677422], [0.048131, 4.933804, 7.798394], [3.037614, 7.278564, 1.550082], [3.033834, 7.274939, 4.677422], [3.035584, 7.275013, 7.798061], [3.035308, 7.281168, 10.928824], [0.162575, 1.893024, 12.488889], [0.166758, 1.887209, 15.634035], [0.166366, 1.888724, 18.78484], [2.771023, 1.970315, 12.49604], [2.775662, 1.96871, 15.634035], [2.774981, 1.968924, 18.780386], [2.762853, 1.96236, 0.047465], [0.135621, 5.944764, 12.49318], [0.141034, 5.945367, 15.634035], [0.137554, 5.945574, 18.779987], [2.949253, 6.295292, 12.496929], [2.951338, 6.301147, 15.634035], [2.94909, 6.295335, 18.776035], [2.948248, 6.289624, -0.016211], [0.316731, 10.283084, 12.489541], [0.316709, 10.277805, 15.634035], [0.317619, 10.282364, 18.782201], [2.923722, 10.365584, 12.489653], [2.925613, 10.359306, 15.634035], [2.924472, 10.365467, 18.781997], [2.933401, 10.372232, -0.004463], [4.385761, 0.098796, 10.913969], [4.384532, 0.080198, 14.062154], [4.3852, 0.079019, 17.207386], [4.390268, 0.096311, 20.361632], [1.541688, 3.866299, 14.064934], [1.543088, 3.864886, 17.207386], [1.537718, 3.856957, 20.350911], [4.390331, 4.022072, 10.921722], [4.39185, 4.041939, 14.064233], [4.390785, 4.045881, 17.207386], [4.391869, 4.02889, 20.353437], [-1.299607, 8.203202, 14.063526], [-1.298414, 8.200633, 17.207386], [-1.299799, 8.196077, 20.3461], [1.550415, 8.385368, 10.924167], [1.550703, 8.38336, 14.063282], [1.549283, 8.381629, 17.207386], [1.552166, 8.385738, 20.349655], [-1.294703, 12.168374, 14.06379], [-1.292828, 12.167495, 17.207386], [-1.28985, 12.175957, 20.350798], [3.025439, 4.13569, 12.494743], [3.027278, 4.14167, 15.634035], [3.027125, 4.134752, 18.779143], [0.067192, 8.108093, 12.494327], [0.065094, 8.104844, 15.634035], [0.06705, 8.108361, 18.777973], [0.066543, 8.106396, -0.01267], [1.325327, 1.837783, 10.902769], [1.342189, 1.834635, 14.058344], [1.343463, 1.834389, 17.207386], [1.32938, 1.834448, 20.371273], [1.749054, 10.415887, 14.063041], [1.748908, 10.412126, 17.207386], [1.751129, 10.426568, 20.355827], [4.402723, 1.058334, 12.493209], [4.40672, 1.050062, 15.634035], [4.40547, 1.05323, 18.780028], [-1.315206, 11.199943, 12.491039], [-1.314348, 11.196452, 15.634035], [-1.314244, 11.200793, 18.781884], [-1.309543, 11.221395, 0.005482], [0.043205, 4.95795, 10.92709], [0.050901, 4.961974, 14.064349], [0.052417, 4.964476, 17.207386], [0.047422, 4.959975, 20.348285], [3.040342, 7.282837, 14.064502], [3.039954, 7.282038, 17.207386], [3.037875, 7.280372, 20.344749]]}}, "run_times": ["r²SCAN relaxation of a strained layer in the DFT code, 2 runs (20 atoms): 20 to 47 s each on 16 vCPUs (AMD EPYC).", "r²SCAN bands and permittivity of a strained layer in the DFT code, 2 runs (20 atoms): 114 to 134 s each on 16 vCPUs (AMD EPYC, Intel Xeon).", "r²SCAN, HSE06, dielectric-dependent hybrid and spin–orbit levels of a strained layer in the DFT code, 2 runs (20 atoms): 89 to 134 s each on 16 vCPUs (AMD EPYC).", "r²SCAN relaxation of the superlattice (140 atoms): 126 s on 16 vCPUs (AMD EPYC)."]}